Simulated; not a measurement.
{"formula": "MgTaCoIr", "space_group": "F-43m", "property": "surface energy and work function", "of": {"face": "(1 1 1)", "terminations": ["half a plane of Co, with Ta at 0.89 Å beneath it as cut", "half a plane of Co, with Mg at 0.89 Å beneath it as cut"]}, "method": {"name": "r²SCAN on a slab", "program": "dft", "known_error": "In our r²SCAN tests on four faces of Fe and Ni, work functions were 0.25 to 1.0 eV too low, and Fe's mean surface energy matched measurement; other magnets' are untested."}, "notes": ["The slab was started in the crystal's magnetic order, and no other was tried at the face.", "The surface stress is rough: in our test on one face of a metal, it went from 0.8 to 1.9 N/m with the mesh and the thickness.", "The moments are sizes, for each element's outermost atoms, however deep those lie. Each is within a sphere whose radius is about 0.4 of its atom's shortest bond, so a change in that bond at the face changes the value by that alone.", "The cut leaves half of one plane on each side, and a face that ends in a whole plane can have very different values.", "The cut breaks 18.1 Co–Ir (3.09 Å), 18.1 Mg–Ta (3.09 Å), 12.1 Mg–Co (2.68 Å), 12.1 Ta–Co (2.68 Å), 6.0 Mg–Ir (2.68 Å) and 6.0 Ta–Ir (2.68 Å) bonds per nm², for the two new faces together.", "The slab's two sides differ, so its energy and stress are their means, and any pair of numbers is in the order of the terminations.", "The slab is bare and stoichiometric. A learned potential (PET-OMat) chose its cut and starting positions, from which r²SCAN relaxed it, with its middle held. A reconstruction may have been missed, and no other thickness was tried.", "The values leave out spin–orbit coupling.", "The remaining notes are on the crystal's structure and ground state.", "r²SCAN can give a metal moments that are too large, or that the real one lacks, and can choose the wrong order."], "structure": {"cell": {"a": 6.178}, "sites": [["Mg", "4a", 0, 0, 0], ["Ta", "4b", 0.5, 0.5, 0.5], ["Co", "4c", 0.25, 0.25, 0.25], ["Ir", "4d", 0.75, 0.75, 0.75]], "relaxed_in": "r²SCAN", "starting_structure": "a calculated one from the Alexandria database", "slab": {"atoms": 48, "thickness_A": 10.7, "surface_cell": {"a": 7.57, "b": 8.73, "gamma": 90.0}}}, "values": {"mean_surface_energy_J_per_m2": 2.45, "work_function_eV": [3.86, 3.5], "mean_tensile_surface_stress_averaged_over_directions_N_per_m": 2.0, "outer_atoms_move_out_from_slab_middle_A": [{"Co": -0.28}, {"Co": -0.27}], "moment_within_spheres_of_topmost_atoms_μB": [{"Co": 1.76}, {"Co": 1.7}], "their_moment_within_spheres_in_the_crystal_μB": [{"Co": 1.51}, {"Co": 1.51}]}, "ground_state": {"method": "r²SCAN", "program": "dft", "energy_above_hull_meV_per_atom": 0, "magnetic_order": "antiferromagnetic"}, "notes_on_the_results": {"notes": ["Another cut of this face gives 2.33 J/m², as the mean of its two sides."]}, "run_times": {"this_property": ["The learned potential PET-OMat, first guess at the structure, which DFT may not use (8 atoms): 7 s on 4 vCPUs (Intel Xeon).", "The learned potential PET-OMat, screening and relaxations of candidate slabs, 3 runs (at most 96 atoms): from 30 s (1 face) to 1.8 min (8 faces) on 16 vCPUs (AMD EPYC), summing to 3.2 min.", "r²SCAN relaxation in a fixed cell, 6 runs (spin-polarised, cell with vacuum): from 41 s (16 atoms, 81 k-points, 5 steps) to 4.0 min (32 atoms, 36 k-points, 6 steps) on 16 vCPUs, summing to 12 min.", "r²SCAN single point, 11 runs (spin-polarised): from 17 s (8 atoms, 1,859 k-points) to 3.1 min (48 atoms, 56 k-points, cell with vacuum) on 16 vCPUs (AMD EPYC), summing to 13 min.", "Together these used 7.7 vCPU-hours.", "These runs were for 6 cuts of its faces together."]}}